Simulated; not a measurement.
{"formula": "Ba3TeS2", "space_group": "P-3m1", "property": "electronic permittivity and Born charges", "method": {"name": "HSE06 perturbation theory, with the ions held, on the structure from r²SCAN+rVV10", "program": "dft", "known_error": "In our tests of HSE06 on 19 crystals without moments, the electronic permittivity was typically 2% from the measured one, and at worst 35% too low."}, "notes": ["The indices and the reflectance, at normal incidence, hold well below the gap and above the vibrations, and the polarisability is by Clausius and Mossotti's relation. A single permittivity is a mean over directions, and the single index and the reflectance follow from the mean electronic permittivity. The principal indices are listed lowest first, and the birefringence is their spread.", "Tensors have x along a and y in the plane of a and b, and a Born tensor is that of the atom at its site's listed position, with a row for each direction of the field. An element's sites are numbered in the structure's order.", "The structure's stability wasn't tested in HSE06.", "The values leave out spin–orbit coupling.", "The remaining notes are on the crystal's structure and ground state.", "The gap in r²SCAN+rVV10 is typically 20 to 30% too narrow, by our tests.", "With spin–orbit coupling a gap in r²SCAN+rVV10 is usually too narrow, so it needn't be nearer the real one than the gap without."], "caution": "Some of these results are doubtful; see the notes after them.", "values": {"electronic_permittivity": 4.7, "refractive_index": 2.17, "principal_refractive_indices": [2.157, 2.174, 2.174], "birefringence": 0.017, "reflectance_below_the_gap": 0.136, "electronic_polarisability_Å3_per_formula_unit": 28.4, "electronic_permittivity_tensor": [[4.72, 0, 0], [0, 4.72, 0], [0, 0, 4.65]], "born_charges_e": [{"site": "Ba1", "mean": 2.65, "tensor": [[2.6, 0, 0], [0, 2.6, 0], [0, 0, 2.73]]}, {"site": "Ba2", "mean": 2.52, "tensor": [[2.52, 0, 0], [0, 2.52, 0], [0, 0, 2.5]]}, {"site": "Te", "mean": -2.35, "tensor": [[-2.36, 0, 0], [0, -2.36, 0], [0, 0, -2.32]]}, {"site": "S", "mean": -2.67, "tensor": [[-2.64, 0, 0], [0, -2.64, 0], [0, 0, -2.71]]}]}, "structure": {"cell": {"a": 4.654, "c": 11.467}, "sites": [["Ba", "1a", 0, 0, 0], ["Ba", "2d", "1/3", "2/3", 0.3124], ["Te", "1b", 0, 0, 0.5], ["S", "2d", "1/3", "2/3", 0.8436]], "relaxed_in": "r²SCAN+rVV10", "starting_structure": "a calculated one from the Open Quantum Materials Database"}, "ground_state": {"method": "r²SCAN+rVV10", "program": "dft", "energy_above_hull_meV_per_atom": 27, "magnetic_order": "none"}, "notes_on_the_results": {"notes": ["Those differ slightly, which adds to the error of any difference between the runs, and can by itself fail a check.", "The field's k-mesh was a little too coarse. So HSE06's response is corrected by two thirds of the change that r²SCAN shows from that mesh to a converged one, since HSE06's electronic permittivity changed by about that share in our tests. Uncorrected, the mean electronic permittivity is 4.64."]}, "run_times": {"this_property": ["HSE06 single point (6 atoms, 36 k-points): 10 s on 16 vCPUs (AMD EPYC).", "HSE06 DFPT permittivity and Born charges with their ground state (6 atoms, 36 k-points): 5.8 min on 16 vCPUs (AMD EPYC).", "r²SCAN DFPT permittivity and Born charges with their ground state (6 atoms, 36 k-points): 35 s on 4 vCPUs (AMD EPYC).", "r²SCAN DFPT permittivity and Born charges with their ground state (6 atoms, 72 k-points, further k-points of its own for the field's response): 56 s on 4 vCPUs (AMD EPYC).", "Together these used 1.7 vCPU-hours."]}}